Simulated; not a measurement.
{"formula": "BaAuAlGe2", "space_group": "I4mm", "property": "electric field gradients and quadrupole couplings", "method": {"name": "r²SCAN", "program": "dft", "known_error": "These runs use's own PAW data, which differ from the ground state's."}, "notes": ["The gradients are for atoms at rest. Vzz is the tensor's principal value of largest size. A coupling is the size of eQVzz/h, for the isotope's tabulated quadrupole moment Q (Stone, IAEA, INDC(NDS)-0833, 2021).", "Spin–orbit coupling is left out, which can move the gradients at and beside Au. In our tests it moved some heavy elements' by next to nothing, and Bi's in Bi₂Se₃ by over half."], "caution": "Some of these results are doubtful; see the notes after them.", "structure": {"cell": {"a": 4.662, "c": 10.445}, "sites": [["Ba", "2a", 0, 0, 0], ["Au", "2a", 0, 0, 0.3758], ["Al", "2a", 0, 0, 0.6232], ["Ge", "4b", 0, 0.5, 0.2502]], "relaxed_in": "r²SCAN", "starting_structure": "a calculated one from the Open Quantum Materials Database"}, "values": {"sites": {"Ba": {"Vzz_1e21_V_per_m2": 3.93, "asymmetry": 0.0, "isotope": "137Ba", "quadrupole_coupling_size_MHz": 22.4, "highest_NQR_line_MHz": 11.2}, "Au": {"Vzz_1e21_V_per_m2": -7.25, "asymmetry": 0.0, "Vzz_axis": "along c (towards a neighbouring Al)", "isotope": "197Au", "quadrupole_coupling_size_MHz": 95.9, "highest_NQR_line_MHz": 47.9}, "Al": {"Vzz_1e21_V_per_m2": -1.39, "asymmetry": 0.0, "isotope": "27Al", "quadrupole_coupling_size_MHz": 4.92, "highest_NQR_line_MHz": 1.48}, "Ge": {"Vzz_1e21_V_per_m2": -9.17, "asymmetry": 0.63, "isotope": "73Ge", "quadrupole_coupling_size_MHz": 43.5, "highest_NQR_line_MHz": 7.01}}}, "ground_state": {"method": "r²SCAN", "program": "dft", "energy_above_hull_meV_per_atom": 79, "magnetic_order": "none"}, "notes_on_the_results": {"notes": ["At Au, a coarser mesh of k-points changes the gradient by 6%.", "By Löwdin's projections in the DFT code, Au's d orbitals hold 9.54 electrons, and dxy + dx²−y² − (dxz + dyz)/2 − dz² is −0.02, with z along the axis of Vzz. These counts move charge from anions to cations, so they compare only between sites with like neighbours, and to about 0.03 electron. A positive imbalance makes Vzz more positive, but uneven p orbitals, which aren't counted, often outweigh it.", "The gradient at Au is less sure than the known error says. Those of linear gold(I) were 11 to 38% too small, and those of square-planar gold(III) up to 1.9 mm/s off, most of all where the measured one is near zero.", "At Ba, Al and Ge, a coarser mesh of k-points may change the gradient by up to a quarter, or by 0.04 × 10²¹ V/m² where it is small."]}, "run_times": {"this_property": ["r²SCAN single point with electric field gradients (5 atoms, 3,888 k-points): 33 s on 4 vCPUs (Intel Xeon).", "r²SCAN single point with electric field gradients on a coarser k-mesh as a check (5 atoms, 1,600 k-points): 28 s on 4 vCPUs (Intel Xeon).", "r²SCAN single point (5 atoms, 864 k-points): 23 s on 4 vCPUs (AMD EPYC).", "Together these used 5.6 vCPU-minutes."]}}